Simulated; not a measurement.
{"formula": "Sc2WO6", "space_group": "P4_2/mnm", "property": "point defect", "of": {"defect": "C on O's site", "site": ["O", "8j", 0.3102, 0.3102, 0.347]}, "method": {"name": "r²SCAN supercell at one k-point, searched from several starting structures in PBEsol, relaxed in VASP, given its energies by single points in our DFT code, corrected for its size, and set against HSE06's band edges", "program": "VASP 6.6.1 for the supercells' structures, with our DFT code for their energies, our DFT code for the band edges and the permittivity, and pydefect 0.10.1 for the correction", "known_error": "Twenty-four acceptors' levels were 0.26 eV from measured ones on average, and mostly too deep; formation energies were 0.5 eV off for Schottky and Frenkel pairs, nearly all in halides, and a like calculation of neutral oxygen vacancies was 0.8 eV off. All those tests but the oxygen vacancies' had VASP's energies for the supercells, and not our DFT code's. The cells weren't relaxed again in our DFT code, which would usually change the energies only slightly. A capture's relaxation and emission peak are more sensitive to that."}, "notes": ["No charge more positive than +4 was calculated, though it may reach one, so a level may be missing, and the formation energy too high. Only the nearest neighbours are listed, so longer bonds may be left out. In such a compound of W, HSE06's gap may be too wide as well as too narrow, and the levels' depths err with it. The edges' error also passes into the formation energies of charged states, and of those with a shallow or localised carrier.", "The remaining notes are on the crystal's structure and ground state.", "The gap in r²SCAN is typically 20 to 30% too narrow, by our tests.", "With spin–orbit coupling a gap in r²SCAN is usually too narrow, so it needn't be nearer the real one than the gap without."], "structure": {"cell": {"a": 4.755, "c": 9.333}, "sites": [["Sc", "4e", 0, 0, 0.3336], ["W", "2a", 0, 0, 0], ["O", "4f", 0.2875, 0.2875, 0], ["O", "8j", 0.3102, 0.3102, 0.347]], "relaxed_in": "r²SCAN", "starting_structure": "a calculated one from the Alexandria database"}, "values": {"host_band_gap_eV": 3.93, "stable_charges": [4, 3, -2], "further_charges_may_be_stable": true, "transition_levels": [{"charges": "+4/+3", "above_valence_band_eV": null, "below_conduction_band_eV": null}, {"charges": "+3/-2", "above_valence_band_eV": null, "below_conduction_band_eV": null}], "formation_energy_with_fermi_level_at_valence_band_top_eV": {"+4": null, "+3": null, "+2": -0.39, "+1": 2.72, "0": 5.31, "-1": 7.92, "-2": 10.21}, "formation_energy_with_fermi_level_in_mid_gap_eV": null, "growth_for_these_energies": {"favours_the_defect": "most", "chemical_potentials_from_elements_at_0_K_eV": {"C": 0.0, "O": -2.9}, "in_equilibrium_with": ["elemental C", "solid Sc₆WO₁₂ from Alexandria", "solid W₁₇O₄₇ from the Materials Project"]}, "unpaired_electrons": {"+4": 0, "+3": 1, "-2": 0}, "capture_of_a_carrier": {"charge_before": -2, "captures": "hole", "zero_phonon_line_eV": 2.29, "relaxation_energy_eV": null, "mean_phonon_energy_meV": null, "huang_rhys_factor": null, "classical_barrier_to_nonradiative_capture_eV": null, "emission_peak_if_radiative_eV": null, "emission_width_at_300_K_eV": null}}, "ground_state": {"method": "r²SCAN", "program": "our DFT code", "energy_above_hull_meV_per_atom": 9, "magnetic_order": "none"}, "notes_on_the_results": {"notes": ["Charges from +4 to −2 were calculated, in a supercell of 72 atoms whose images lie 9.5 Å apart. There, at one mean-value k-point, away from Γ, VASP relaxed 23 defect structures with PBEsol, and then, with r²SCAN, the best at each charge that the defect held. A relaxation stops, often at its first step in the second functional, once it is predicted to gain under 4 meV more in the first or 8 meV in the second, and that gain is counted. One that runs out of steps may have up to 50 meV left. The size correction (after Kumagai and Oba) uses a static permittivity of 34. Of two sites it is on the one that is lowest at a charge of −2, by 0.22 eV in PBEsol. Its other charges were started only there, and on another site its levels may differ.", "Aligned by the mean electrostatic potential, HSE06's valence-band top lies 0.66 eV below r²SCAN's, and its conduction-band bottom 0.45 eV above r²SCAN's, whose gap is 2.81 eV with the supercell's settings. These values leave out spin–orbit coupling, which narrows the ground state's gap by 0.10 eV. Unless it is said below, a deep level stays put while those edges move, so its depth changes by that edge's shift.", "The formation energies and levels are from single points in our DFT code with r²SCAN, at the same k-point, on the structures that VASP relaxed: the perfect cell's and the defect's at charges of +4, +3, +2, +1, 0, −1 and −2. The elements' energies are our DFT code's too, as the chemical potentials are. The structures, the spins, the orbitals that decide which states count and the relaxation that follows a capture are VASP's. So are r²SCAN's own gap and band edges above, and the energy by which the perfect crystal traps a carrier, which therefore compares only roughly with the energies here.", "At a charge of −2, it has 1 W at 1.78 Å and 2 Sc at 2.13 Å, where O had 1 W at 1.92 Å and 2 Sc at 2.10 Å. At a charge of +3, with one unpaired electron and 59% of the atoms' spin on one C and one W, it has 2 O at 1.35 Å and 1 W at 2.08 Å, where O had 1 W at 1.92 Å and 2 Sc at 2.10 Å (of which 2 Sc are now 2.69 to 3.31 Å away), and lies 1.5 Å off the site, and one O atom has moved 0.7 Å towards the defect's site. At a charge of +4, it has 2 O at 1.29 Å, where O had 1 W at 1.92 Å and 2 Sc at 2.10 Å (of which 2 Sc are now 2.88 to 3.52 Å away and 1 W is now 2.13 Å away), and lies 1.6 Å off the site, and one O atom has moved 0.8 Å towards the defect's site.", "At a charge of 0 it or the atoms near it can rearrange, but the best such structure that was found misses being stable by 0.41 eV where it comes nearest: it has 1 O at 1.46 Å and 1 W at 1.88 Å, where O had 1 W at 1.92 Å and 2 Sc at 2.10 Å (of which 2 Sc are now 2.35 to 2.47 Å away), and lies 0.8 Å off the site.", "At a charge of −2 the defect can capture a hole from the valence-band top, which frees 2.29 eV. The energy that the atoms then give to phonons is too sensitive to the small forces that were left on the initial structure, so it isn't given, and nor is what follows from it. Any error in HSE06's gap passes into these energies. This capture is at the level (−1/−2), 2.29 eV above the valence-band top and 1.64 eV below the conduction-band bottom. That isn't among the levels above, since the state at a charge of −1 misses being stable by 0.37 eV where it comes nearest. In that state, with one unpaired electron and 43% of the atoms' spin on one C, it has 1 W at 1.86 Å and 2 Sc at 2.16 to 2.24 Å, where O had 1 W at 1.92 Å and 2 Sc at 2.10 Å. The hole is taken from its band's edge, though by this method it first traps itself in this crystal, by 0.43 eV, which would lower the zero-phonon line by as much.", "O₂ is taken as no richer than at 1000 K and 1 bar, and all else is at 0 K. With the Fermi level near enough to the valence-band top its energy is below zero, so it would form until it had pushed the Fermi level back.", "At one or more charges, the potentials at the distant atoms, on which the correction for the supercell's size is aligned, disagree among themselves. So that correction is unusually uncertain there, and the values that it's likeliest to spoil aren't given.", "The remaining notes are on the crystal's structure and ground state.", "The crystal lies 9 meV per atom above another structure of this formula, one built by analogy with a form of Sc₂TeO₆, in space group P321."]}, "run_times": {"this_property": ["Our DFT code, r²SCAN single point, 9 runs: from 6 s (18 atoms, 75 k-points) to 2.2 min (72 atoms, 1 k-point, spin-polarised, charged cell) on 4 vCPUs, summing to 9.7 min.", "Our DFT code, HSE06 single point with band energies (18 atoms, 75 k-points, bands at 3 k-points): 92 s on 16 vCPUs (AMD EPYC).", "Our DFT code, r²SCAN single point with band energies (18 atoms, 108 k-points, bands at 4 k-points): 9 s on 4 vCPUs (AMD EPYC).", "Our DFT code, r²SCAN DFPT Γ-point phonons, permittivity and Born charges with their ground state (18 atoms, 64 k-points, further k-points of its own for the field's response): 36 s on 16 vCPUs (AMD EPYC).", "pydefect, finite-size charge corrections, 28 runs: 2 to 4 s each on 4 vCPUs (AMD EPYC), summing to 67 s.", "Its runs, timed or not, include those on the perfect crystal, and any on an element, but not those behind its hull of competing phases."]}}